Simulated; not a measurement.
{"formula": "Sc2S3", "space_group": "Fddd", "property": "thermal expansion", "method": {"name": "the quasi-harmonic approximation to first order (Grüneisen's relation), by finite displacements in r²SCAN", "program": "The DFT code for the forces and stresses, with our own scripts for the phonons and their sums", "known_error": "In our test of r²SCAN on 31 insulators without moments, mostly simple and all bonded in three dimensions, the mean coefficient near 300 K was typically 9% from the measured one, and nine in ten were within 20%, while the seven whose axes were compared, all uniaxial, were typically 1 × 10⁻⁶/K off along an axis and 4 at worst, which a crystal that expands more may exceed."}, "notes": ["The phonons are frozen waves at one special wavevector, in a supercell of 40 atoms, with the crystal pulled and pushed by up to 0.8%.", "The modes and the stiffness are kept as at 0 K, so above 300 K a real crystal's coefficient usually rises further than these do.", "The full quasi-harmonic approximation, which lets the crystal soften as it swells and here, as a simplification, takes each frequency as a straight line in the strain, tends to overshoot in insulators.", "The listed modes are at the volume of 0 K, and their Grüneisen parameters are for pressure from all sides. A single mode's is less sure than a group's, above all at a low frequency.", "Left out are defects, melting and other changes of phase, and any anharmonicity beyond the modes' shift with strain.", "A mean coefficient is over the directions, and at one temperature unless a range is named. The bulk moduli are Reuss's bound. Those at 0 and 300 K are the static lattice's at those temperatures' volumes, so they have only the softening that comes from swelling. The modes are grouped by frequency, and their Grüneisen parameters are weighted by heat capacity. Those, the thermal pressures and any compliances are at the volume of 0 K with zero-point motion, and the mean coefficient is the thermal pressure over three times the modulus there.", "Wavevectors q are in the reciprocal axes of the conventional cell.", "The remaining notes are on the crystal's structure and ground state.", "The gap in r²SCAN is typically 20 to 30% too narrow, by our tests."], "structure": {"origin_choice": 2, "cell": {"a": 7.414, "b": 10.418, "c": 22.121}, "sites": [["Sc", "16g", 0.125, 0.125, 0.0414], ["Sc", "16g", 0.125, 0.125, 0.3775], ["S", "16e", 0.3654, 0.125, 0.125], ["S", "32h", 0.1166, 0.3702, 0.2056]], "relaxed_in": "r²SCAN", "starting_structure": "a calculated one from the Materials Project"}, "values": {"mean_linear_expansion_at_300_K_1e-6_per_K": 10.8, "expansion_by_axis_at_300_K_1e-6_per_K": {"a": 10.0, "b": 12.3, "c": 10.0}, "thermal_pressure_by_axis_at_300_K_MPa_per_K": {"a": 1.8, "b": 2.0, "c": 2.0}, "compliances_at_0_K_per_TPa": {"S11": 11.8, "S22": 9.07, "S33": 8.99, "S12": -2.5, "S13": -3.24, "S23": -0.9}, "mean_linear_expansion_by_temperature_1e-6_per_K": {"100 K": 5.5, "200 K": 9.5, "300 K": 10.8, "400 K": 11.3, "500 K": 11.5, "700 K": 11.7, "1000 K": 11.9, "1300 K": 11.9}, "mean_linear_expansion_from_300_to_1000_K_1e-6_per_K": 11.6, "fully_quasi_harmonic_expansion_at_300_K_1e-6_per_K": 11.2, "mean_gruneisen_parameter_at_300_K": 1.12, "mean_frequency_by_third_of_the_modes_cm-1": {"lowest": 139, "middle": 237, "highest": 311}, "gruneisen_parameter_by_third_of_the_modes": {"lowest": 1.1, "middle": 1.1, "highest": 1.1}, "part_of_mean_expansion_by_third_of_the_modes_1e-6_per_K": {"lowest": 3.9, "middle": 3.6, "highest": 3.2}, "thermal_pressure_at_300_K_MPa_per_K": 1.9, "zero_point_swelling_percent_of_volume": 0.59, "volume_at_300_K_Å3_per_atom": 21.61, "density_at_300_K_g_per_cm3": 2.86, "static_bulk_modulus_GPa": 62, "bulk_modulus_at_0_K_GPa": 60, "bulk_modulus_at_300_K_GPa": 59, "heat_capacity_at_constant_pressure_at_300_K_J_per_K_mol_atoms": 22.6, "specific_heat_at_300_K_J_per_g_K": 0.608, "calculated_wavevectors": [{"at": "q = (1/2, 1/2, 1/2)", "modes_as_cm-1_and_gruneisen_parameter": [[73, 0.9], [88, 1.1], [95, 0.8], [98, 1.1], [118, 1.1], [127, 0.9], [131, 0.7], [132, 1.4], [136, 1.1], [138, 1.5], [139, 1.3], [148, 1.0], [149, 1.6], [154, 1.2], [157, 1.1], [167, 1.3], [173, 1.2], [177, 1.26], [184, 1.05], [188, 1.09], [197, 1.16], [198, 1.23], [208, 0.69], [216, 0.74], [226, 0.87], [231, 0.99], [233, 1.1], [234, 1.03], [239, 1.29], [241, 0.97], [244, 1.19], [244, 1.15], [246, 1.08], [249, 1.59], [250, 1.24], [253, 0.92], [254, 1.42], [257, 1.7], [260, 1.41], [265, 1.06], [268, 0.95], [272, 1.47], [275, 1.14], [279, 0.94], [282, 1.35], [287, 1.14], [288, 0.93], [294, 1.24], [295, 1.3], [298, 1.29], [308, 1.22], [310, 1.29], [315, 1.19], [322, 0.98], [329, 0.82], [335, 0.79], [350, 1.09], [357, 0.96], [373, 0.96], [386, 0.83]]}]}, "measured": ["Measured: density 2.897 g/cm³ (pycnometry).", "Measured: density 2.897 g/cm³ (directly measured density).", "Measured: density 2.91 g/cm³ (orthorhombic, 298 K)."], "ground_state": {"method": "r²SCAN", "program": "dft", "energy_above_hull_meV_per_atom": 0, "magnetic_order": "none"}, "notes_on_the_results": {"notes": ["As a check, another set that samples the zone more coarsely (one special wavevector, in a supercell of 40 atoms) gives a mean coefficient of 10.8 × 10⁻⁶/K and a mean Grüneisen parameter of 1.13, both at 300 K. Along an axis the two sets' coefficients differ by up to 0.9 × 10⁻⁶/K. Both sets were chosen by the learned potentials PET-OMAD and PET-MAD, which give 12.2 and 10.1 × 10⁻⁶/K for the mean coefficient at 300 K, on structures that the potentials relaxed and DFT didn't.", "In the coarser set of wavevectors, the Grüneisen parameters of the groups of modes differ by up to 0.03, and their mean frequencies by up to 5%.", "No mode at these wavevectors has a negative Grüneisen parameter.", "In DFT the crystal has no imaginary mode at the wavevectors that were calculated for these numbers, near the volume that zero-point motion gives it. It is stable throughout the zone in the learned potentials PET-OMAD, PET-MAD and PET-OMat, on structures that the potentials relaxed and DFT didn't.", "A separate calculation of its harmonic spectrum, by frozen waves, found no imaginary mode at its own wavevectors."]}, "run_times": {"this_property": ["The learned potential PET-OMAD, relaxation, and quasi-harmonic phonons in supercells (20-atom unit cell): 3.9 min on 4 vCPUs (Intel Xeon).", "The learned potential PET-MAD, relaxation, and quasi-harmonic phonons in supercells (20-atom unit cell): 5.0 min on 4 vCPUs (Intel Xeon).", "The learned potential PET-OMat, relaxation, and quasi-harmonic phonons in supercells (20-atom unit cell): 4.0 min on 4 vCPUs (Intel Xeon).", "r²SCAN single point, 28 runs (20 atoms, 48 k-points): 10 to 24 s each on 4 vCPUs (AMD EPYC), summing to 8.4 min.", "r²SCAN single point, 234 runs (40 atoms, 36 k-points): 29 to 64 s each on 16 vCPUs (AMD EPYC), summing to 2.8 h.", "Together these used 47 vCPU-hours."]}}